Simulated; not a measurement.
{"material": "amorphous SiO₂/largely crystalline HfO₂ with an oxide layer of 75% Li and 25% Dy", "family": "dipole layers between amorphous silica and largely crystalline hafnia", "design": {"dopant": "Li", "codopant": "Dy", "share": 25}, "added_cations_1e14_per_cm2": {"Dy": 1.81, "Li": 5.44}, "method": "Learned potentials made this structure. NEP89 quenched the two films, and PET-MAD relaxed them, and then, with every mass set to 25 u, melted the middle of the stack at 5000 K, held it at 3200 K for 4.5 ps, cooled it to 1400 K in 9 ps and then to 100 K, and relaxed it. r²SCAN in our DFT code at 500 eV (PAW, Γ point, dipole correction) then relaxed it for up to 12 steps, towards 0.12 eV/Å. Atoms tagged 0 stayed where the potentials put them, and those tagged 2 moved as one body. The undoped stacks' and crystalline oxides' values were calculated beforehand in our DFT code, with the same PAW files. A threshold shift is the vacuum step of a blank, which is the same stack with a layer of HfO₂, less this stack's. The learned potential is poor for open 4f shells, so it melted Y in place of Dy, and only the DFT relaxation tells the two apart. There Dy is trivalent, with its 4f electrons held in the core, so their levels are left out of the gap.", "check_against_measurements": "This method missed its check: for six elements, differences between mean shifts were 0.32 V off, where 0.25 was allowed and predicting no change gives 0.44. That supports a large change's direction, and not its size. The other quantities are unchecked. Measured with Dy alone, in other stacks: about −0.25 V from a 1 nm cap, of which an unknown share reached the interface (Van Elshocht et al., Journal of Vacuum Science and Technology B 27, 209, 2009). No measured shift was compared for Li.", "limits": "There is no silicon channel, gate metal or fixed charge, and the layer was put at the interface by hand. The potentials have no explicit long-range electrostatics. PET-MAD's energies favour large dipoles more than r²SCAN's do, so it probably exaggerates differences between layers. The slab's free faces can set its gap. The melt's height is fixed by an assumed volume for each oxide, which the added thickness mostly repeats.", "note": "This is one small glass. Its step scatters from glass to glass by 0.6 to 1.2 V, depending on the layer, so only the mean of many is a prediction. A state's shares are as our DFT code divides it among the atoms, and another division would give other shares.", "caution": "Some of these results are doubtful; see the notes after them.", "zero_of_the_shifts": "The blank only adds HfO₂ to HfO₂, which should shift nothing, yet its vacuum step lies 0.26 ± 0.05 V from that of the stack with no layer, for an unknown cause. So the zero of these shifts is unsure by about that much, and those from the blank were mostly more negative than the measured ones.", "threshold_shift_of_all_cells_V": {"mean": -0.707, "standard_error": 0.075, "cells": 128, "mean_from_the_stack_with_no_layer": -0.443}, "r2SCAN": {"vacuum_step_hafnia_less_silica_eV": -0.652, "slab_gap_eV": 3.91, "highest_filled_state_shares": {"O": 0.93, "Si": 0.05, "Hf": 0.0, "Li": 0.02, "Dy": 0.0}, "lowest_empty_state_shares": {"O": 0.6, "Si": 0.37, "Hf": 0.01, "Li": 0.01, "Dy": 0.0}, "threshold_shift_V": -0.438, "largest_force_left_eV_per_angstrom": 0.096, "dopants": {"Dy": {"effective_coordination_number": 5.36, "oxygen_bond_angstrom": 2.274, "share_of_its_oxygens_on_Si": 0.5, "share_of_its_oxygens_on_Hf": 0.58}, "Li": {"effective_coordination_number": 3.14, "oxygen_bond_angstrom": 1.937, "share_of_its_oxygens_on_Si": 0.44, "share_of_its_oxygens_on_Hf": 0.89}}, "Si_O_Si_bridges": 40, "oxygens_on_one_Si": 15, "O_O_bonds": 0}, "structure_from_the_learned_potentials": {"cell_angstrom": [10.5, 10.5, 28.0], "elements": "O O O Si O O Si Si O O O O O O Si O O Si Si O O O Si O O Si Si Si Si O O O Si Si O O O O O O O O O Si O Si O O O O O O Si Si Si O Si O Si O Si O O Si O Si Si O O O O O O O Hf Hf O O O Hf O O O Hf O Hf Hf O O O O Hf O Hf O O Hf O Hf O Hf O O Hf O Hf O O O O O O Hf O O O O Hf Hf Hf O O O O O Hf O Hf O O O Hf Hf Hf O O Hf O Hf O O O O O O Li Li O Dy Li O Dy Li Li Li O O O", "tags": "01010100010011000111100111110000001010000111001100110011100000001111001121211112211112222111111121111222212212222111221122211112121121122122112111111111111111", "positions_angstrom": [[1.491, 1.993, 8.824], [2.25, 4.113, 10.236], [9.067, 2.102, 5.318], [8.772, 8.666, 13.206], [9.126, 8.83, 7.476], [5.58, 7.438, 15.026], [10.117, 4.784, 8.2], [3.852, 3.66, 6.487], [1.049, 8.034, 7.543], [8.363, 7.791, 14.525], [8.272, 7.332, 5.476], [5.706, 0.946, 8.045], [7.315, 2.238, 9.635], [0.283, 10.167, 8.928], [5.2, 6.271, 7.102], [8.322, 10.027, 5.281], [3.523, 3.583, 8.047], [0.62, 0.981, 9.81], [0.886, 4.546, 10.989], [0.956, 6.084, 11.48], [9.288, 7.548, 12.142], [2.605, 4.09, 5.575], [10.39, 8.672, 8.479], [3.081, 1.598, 12.737], [1.406, 6.714, 18.831], [8.431, 2.38, 10.824], [6.904, 10.49, 11.531], [6.43, 3.819, 17.369], [1.323, 4.971, 5.95], [8.034, 4.657, 5.672], [4.728, 7.453, 6.096], [4.507, 6.543, 8.549], [7.152, 0.854, 8.796], [3.943, 8.838, 6.392], [3.679, 8.166, 10.628], [4.949, 4.838, 6.398], [10.222, 4.6, 9.801], [9.481, 3.463, 7.496], [6.614, 1.457, 5.6], [8.233, 0.871, 7.578], [0.058, 4.29, 5.21], [7.131, 10.158, 9.935], [5.229, 3.05, 12.28], [3.88, 7.875, 9.161], [1.112, 4.947, 7.578], [1.286, 8.006, 5.93], [1.299, 0.573, 11.195], [3.846, 2.024, 10.203], [4.82, 10.1, 5.965], [6.773, 6.34, 7.363], [5.222, 2.731, 17.326], [10.264, 7.746, 9.778], [9.26, 3.594, 5.879], [5.319, 1.043, 6.455], [2.782, 2.9, 9.312], [8.751, 4.79, 14.9], [4.335, 1.789, 11.734], [9.29, 6.03, 7.561], [9.034, 8.709, 5.852], [0.013, 8.662, 5.202], [8.076, 6.075, 6.479], [2.578, 8.879, 5.542], [1.52, 6.485, 5.453], [8.101, 0.973, 5.955], [7.276, 9.282, 12.591], [4.735, 4.445, 13.125], [0.196, 7.508, 11.329], [1.263, 8.467, 12.008], [3.565, 8.89, 7.971], [4.25, 2.17, 6.059], [5.348, 0.436, 11.846], [7.889, 1.208, 11.928], [6.843, 5.445, 22.092], [10.183, 1.618, 17.313], [4.131, 5.682, 22.191], [4.501, 9.564, 18.365], [0.849, 3.667, 12.362], [1.522, 1.153, 14.693], [4.037, 5.6, 12.367], [4.248, 1.779, 22.231], [8.155, 0.33, 22.233], [6.401, 1.062, 14.665], [7.016, 4.208, 18.812], [9.124, 6.322, 18.428], [9.891, 9.785, 13.473], [6.913, 7.372, 21.405], [1.349, 3.638, 20.622], [5.21, 7.395, 22.624], [10.429, 3.562, 22.211], [3.132, 8.363, 17.107], [3.152, 0.76, 17.79], [1.922, 2.952, 13.882], [0.34, 1.878, 20.137], [1.458, 0.828, 16.787], [8.376, 1.21, 19.791], [9.343, 2.124, 14.563], [9.506, 9.152, 22.026], [3.285, 9.585, 20.042], [1.522, 5.025, 17.371], [5.421, 7.769, 18.178], [9.333, 10.418, 18.531], [7.972, 8.13, 22.798], [8.258, 6.255, 20.26], [9.121, 5.182, 21.785], [5.638, 2.029, 20.798], [6.466, 0.95, 16.675], [2.662, 2.188, 21.149], [4.841, 5.469, 20.376], [2.115, 3.703, 18.746], [2.277, 5.094, 21.628], [2.926, 0.071, 22.39], [8.43, 9.086, 20.316], [6.333, 3.95, 20.643], [8.169, 10.354, 16.904], [6.046, 0.322, 18.71], [0.647, 9.681, 16.095], [10.204, 6.842, 22.271], [4.121, 9.009, 21.861], [7.216, 6.097, 15.104], [1.574, 10.21, 12.984], [4.578, 3.729, 22.706], [5.439, 0.09, 22.351], [7.966, 3.369, 21.69], [7.567, 2.919, 16.598], [3.233, 9.433, 13.629], [9.593, 3.245, 16.12], [5.176, 9.969, 16.371], [9.332, 1.874, 21.568], [9.94, 4.678, 17.631], [0.153, 0.424, 22.178], [5.922, 5.109, 16.513], [4.563, 6.963, 16.694], [6.775, 0.189, 20.725], [1.137, 8.228, 17.369], [3.333, 5.41, 16.755], [2.824, 7.422, 22.087], [1.635, 0.292, 20.658], [7.93, 6.624, 16.933], [1.241, 6.9, 20.879], [5.746, 8.843, 20.458], [9.645, 8.269, 18.108], [10.457, 5.209, 20.228], [0.783, 8.868, 20.994], [0.878, 10.174, 18.657], [6.182, 4.743, 13.873], [4.288, 3.983, 16.017], [3.048, 7.115, 12.052], [8.401, 3.638, 11.757], [5.224, 9.603, 14.222], [9.659, 0.325, 15.03], [1.166, 3.638, 15.761], [7.546, 2.875, 13.628], [8.407, 8.453, 16.486], [3.663, 2.455, 18.427], [10.076, 6.283, 14.838], [3.69, 3.792, 14.266], [9.779, 1.808, 10.17], [0.707, 6.664, 16.264]]}, "structure_after_r2SCAN": {"cell_angstrom": [10.5, 10.5, 28.0], "elements": "O O O Si O O Si Si O O O O O O Si O O Si Si O O O Si O O Si Si Si Si O O O Si Si O O O O O O O O O Si O Si O O O O O O Si Si Si O Si O Si O Si O O Si O Si Si O O O O O O O Hf Hf O O O Hf O O O Hf O Hf Hf O O O O Hf O Hf O O Hf O Hf O Hf O O Hf O Hf O O O O O O Hf O O O O Hf Hf Hf O O O O O Hf O Hf O O O Hf Hf Hf O O Hf O Hf O O O O O O Li Li O Dy Li O Dy Li Li Li O O O", "tags": "01010100010011000111100111110000001010000111001100110011100000001111001121211112211112222111111121111222212212222111221122211112121121122122112111111111111111", "positions_angstrom": [[1.491, 1.993, 8.824], [2.189, 4.169, 10.207], [9.067, 2.102, 5.318], [8.626, 8.774, 13.129], [9.126, 8.83, 7.476], [5.389, 7.729, 14.859], [10.117, 4.784, 8.2], [3.852, 3.66, 6.487], [1.049, 8.034, 7.543], [8.218, 7.958, 14.469], [8.272, 7.332, 5.476], [5.706, 0.946, 8.045], [7.289, 2.266, 9.583], [0.27, 10.169, 8.936], [5.2, 6.271, 7.102], [8.322, 10.027, 5.281], [3.523, 3.583, 8.047], [0.585, 1.007, 9.79], [0.826, 4.594, 10.973], [0.812, 6.109, 11.518], [9.145, 7.622, 12.101], [2.605, 4.09, 5.575], [10.39, 8.672, 8.479], [3.036, 1.698, 12.756], [0.984, 6.984, 18.63], [8.39, 2.446, 10.778], [6.824, 10.608, 11.51], [6.105, 4.094, 17.191], [1.323, 4.971, 5.95], [8.034, 4.657, 5.672], [4.728, 7.453, 6.096], [4.507, 6.543, 8.549], [7.152, 0.854, 8.796], [3.943, 8.838, 6.392], [3.697, 8.261, 10.619], [4.949, 4.838, 6.398], [10.176, 4.617, 9.787], [9.481, 3.463, 7.496], [6.614, 1.457, 5.6], [8.233, 0.871, 7.578], [0.058, 4.29, 5.21], [7.111, 10.191, 9.948], [5.101, 3.223, 12.198], [3.894, 7.886, 9.169], [1.112, 4.947, 7.578], [1.286, 8.006, 5.93], [1.273, 0.644, 11.179], [3.793, 2.072, 10.185], [4.82, 10.1, 5.965], [6.773, 6.34, 7.363], [4.888, 3.018, 17.144], [10.207, 7.733, 9.755], [9.26, 3.594, 5.879], [5.319, 1.043, 6.455], [2.74, 2.946, 9.304], [8.493, 5.007, 14.743], [4.253, 1.907, 11.723], [9.29, 6.03, 7.561], [9.034, 8.709, 5.852], [0.013, 8.662, 5.202], [8.076, 6.075, 6.479], [2.578, 8.879, 5.542], [1.52, 6.485, 5.453], [8.101, 0.973, 5.955], [7.145, 9.39, 12.552], [4.549, 4.632, 12.998], [0.076, 7.534, 11.325], [1.123, 8.528, 11.972], [3.565, 8.89, 7.971], [4.25, 2.17, 6.059], [5.27, 0.561, 11.802], [7.802, 1.325, 11.904], [6.434, 5.749, 21.904], [9.794, 1.884, 17.214], [3.722, 5.986, 22.004], [4.128, 9.827, 18.207], [0.727, 3.664, 12.29], [1.341, 1.264, 14.581], [3.841, 5.764, 12.215], [3.839, 2.084, 22.043], [7.746, 0.635, 22.046], [6.167, 1.316, 14.511], [6.659, 4.472, 18.647], [8.846, 6.583, 18.311], [9.728, 9.916, 13.343], [6.504, 7.677, 21.218], [0.94, 3.942, 20.435], [4.801, 7.699, 22.437], [10.02, 3.866, 22.023], [2.785, 8.652, 16.936], [2.798, 1.065, 17.643], [1.786, 3.051, 13.833], [-0.065, 2.187, 19.948], [1.095, 1.136, 16.683], [7.982, 1.498, 19.608], [9.121, 2.335, 14.454], [9.097, 9.457, 21.839], [2.881, 9.867, 19.855], [1.237, 5.297, 17.187], [5.082, 8.047, 17.969], [8.96, 10.688, 18.37], [7.563, 8.435, 22.61], [7.85, 6.559, 20.073], [8.713, 5.486, 21.598], [5.23, 2.333, 20.61], [6.109, 1.232, 16.516], [2.253, 2.493, 20.962], [4.433, 5.773, 20.189], [1.802, 4.025, 18.603], [1.868, 5.399, 21.441], [2.517, 0.375, 22.203], [8.022, 9.39, 20.129], [5.924, 4.255, 20.456], [7.79, 10.603, 16.766], [5.646, 0.621, 18.533], [0.244, 9.986, 15.961], [9.796, 7.146, 22.084], [3.712, 9.313, 21.673], [6.96, 6.327, 14.982], [1.396, 10.28, 12.963], [4.17, 4.034, 22.518], [5.03, 0.394, 22.164], [7.558, 3.673, 21.502], [7.258, 3.198, 16.435], [3.027, 9.448, 13.581], [9.298, 3.487, 16.001], [4.818, 10.256, 16.192], [8.924, 2.178, 21.38], [9.671, 4.968, 17.431], [-0.255, 0.729, 21.991], [5.604, 5.382, 16.33], [4.24, 7.286, 16.462], [6.366, 0.493, 20.538], [0.781, 8.492, 17.136], [3.027, 5.726, 16.544], [2.416, 7.727, 21.899], [1.226, 0.597, 20.47], [7.634, 6.812, 16.819], [0.832, 7.204, 20.692], [5.337, 9.148, 20.27], [9.306, 8.531, 17.94], [10.038, 5.505, 20.032], [0.374, 9.173, 20.806], [0.519, 10.469, 18.487], [5.985, 4.981, 13.72], [3.984, 4.291, 15.893], [2.966, 7.396, 12.13], [8.312, 3.751, 11.637], [5.023, 9.839, 14.078], [9.351, 0.519, 14.87], [0.956, 3.722, 15.699], [7.344, 3.123, 13.498], [8.036, 8.677, 16.403], [3.34, 2.74, 18.291], [9.776, 6.506, 14.664], [3.51, 3.992, 14.144], [9.732, 1.822, 10.148], [0.461, 6.929, 16.016]]}, "notes_on_the_results": {"known_limit": "Where our DFT code holds a lanthanide's 4f shell in the core, it uses pslibrary's PAW files with an added f projector. That projector was set by agreement with VASP, so a repeat in VASP isn't wholly independent. "}, "run_times": ["melt and quench of 2 cells with the learned potential PET-MAD, 64 runs (158 atoms): 2,567 to 4,824 s each on 4 vCPUs (AMD EPYC, Intel Xeon).", "r²SCAN relaxation in our DFT code, 128 runs (158 atoms): 110 to 700 s each on 16 vCPUs (AMD EPYC, Intel Xeon).", "HSE06 single point in our DFT code, 4 runs (158 atoms): 462 to 659 s each on 16 vCPUs (AMD EPYC)."]}